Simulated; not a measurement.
{"formula": "YScRuIn", "space_group": "P4mm", "property": "optical response and colour of a metal", "method": {"name": "r²SCAN", "program": "dft", "known_error": "In our tests on 21 metals, its reflectance near 633 nm missed the measured one by 4 percentage points in the median, but by 19 to 28 in copper, TiN and AuAl₂, and in an earlier test by 38 in VN."}, "notes": ["The spectrum is that of independent particles, without local fields or spin–orbit coupling. The free electrons' damping isn't calculated, but taken as 0.1 eV. The transitions between bands are smeared by 0.1 eV, and their lifetimes, which would smooth peaks and dips, are left out.", "A reflectance is a flat surface's at normal incidence, and the colour is that of its mirror reflection in daylight. They and ε are means over polarisations. The film is free-standing and has that mean ε, and the sunlight is AM1.5G. The sphere is far smaller than the wavelength, and a value for a range is a mean over photon energy. The dip is the lowest clear local minimum from 390 to 750 nm, and its place is only rough.", "The lowest plasmon is taken as the first energy at which ε₁ rises through zero with an ε₂ under 2, or under 5 if that zero is sharp. The strongest peak of energy loss can lie far higher. Over 8 eV ε₁ often grazes zero, so the plasmon can be many eV wide, and another zero could have counted. Its energy hasn't been tested against measurement."], "structure": {"cell": {"a": 3.386, "c": 7.402}, "sites": [["Y", "1a", 0, 0, 0], ["Sc", "1a", 0, 0, 0.4248], ["Ru", "1b", 0.5, 0.5, 0.2377], ["In", "1b", 0.5, 0.5, 0.6886]], "relaxed_in": "r²SCAN", "starting_structure": "a calculated one from the Alexandria database"}, "values": {"unscreened_plasma_energy_of_free_electrons_eV": 4.22, "least_unscreened_plasma_energy_over_polarisations_eV": 3.88, "polarisation_of_plasmon_and_onset": "along c", "lowest_plasmon_eV": 12.41, "interband_onset_eV": null, "reflectance_percent": {"450 nm": 50, "550 nm": 48, "633 nm": 54, "650 nm": 54}, "permittivity_at_633_nm": {"ε1": -0.49, "ε2": 20}, "dip_in_reflectance": {"wavelength_nm": 410, "reflectance_percent": 45}, "interband_ε2": {"0.5 eV": 37, "0.75 eV": 14, "1 eV": 21, "1.25 eV": 31, "1.5 eV": 28, "2 eV": 19, "3 eV": 14, "5 eV": 8.0}, "plasmonic_quality_−ε1/ε2_at_633_nm": 0.02, "colour_CIELAB": {"L*": 76, "a*": 4, "b*": 1, "C*": 4}, "sunlight_absorbed_by_an_opaque_piece_percent": 46, "daylight_through_a_10_nm_film_percent": 27, "width_of_hyperbolic_range_eV": 0.0, "absorption_of_a_small_sphere_in_water_um2_per_um3": {"400 to 700 nm": 15, "700 to 1350 nm": 4.9}, "mean_interband_ε2_from_800_to_2500_nm": 24}, "ground_state": {"method": "r²SCAN", "program": "dft", "energy_above_hull_meV_per_atom": 20, "magnetic_order": "none"}, "notes_on_the_results": {"notes": ["The free electrons' plasma energy is 4.22 eV (3.9 across c and 4.8 along c). The plasmon is given for light polarised along c, where the crystal conducts best. That polarisation's ε₁ first rises through zero at 0.92 eV, but with an ε₂ of 13 that is too damped to count as a plasmon. The lowest zero that is sharp, or has little loss, is the plasmon at 12.41 eV.", "Up to 8 eV, the mean ε₂ of the transitions between bands has local peaks of 52 at 0.4 eV and 33 at 1.4 eV. For light polarised along c, the ε₂ of the transitions between bands is already over 1 at 0.3 eV, the lowest energy that is looked at, so no onset is given. A clear window, in which it stays under 1 just above the plasmon, is looked for only where the plasmon lies under 5 eV.", "At 633 nm, by axis, ε is −1.8 + 22i across c and 2.2 + 16i along c. Depending on the polarisation, it reflects 57% across c and 48% along c, a contrast of 9 points.", "The absorption of a small sphere of it in water has no strong, clear peak between 0.5 and 5 eV, but rises to 64 μm² per μm³ by 5 eV. The sphere's plasmon needs ε₁ near −3.5 and a small ε₂.", "From 1.79 eV to 2.18 eV, ε₁ is negative for one polarisation and positive for another, and that is the widest of several such stretches. But to count as hyperbolic it has to be larger in size than ε₂ in both, and no such range is 0.05 eV wide. Within that stretch it comes nearest at 2.00 eV, where ε is −2.0 + 21i across c and 2.5 + 16i along c."]}, "run_times": {"this_property": ["r²SCAN single point with independent-particle optics (4 atoms, 648 k-points, 324-point k-mesh for the optics, 66 bands, k·p interpolation between the k-points): 39 s on 4 vCPUs (AMD EPYC)."]}}